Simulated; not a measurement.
{"case": "Al in place of In at the interface of TiN(001) on InP(001)", "method": "The results below are calculated by density functional theory, and not measured. Each follows the name of its functional. The learned potential PET-MAD relaxed 64 starting structures. From its lowest, r²SCAN in our DFT code (PAW, 500 eV, Gaussian smearing of 0.1 eV) relaxed 5 to 0.02 eV/Å on a shifted 3×3 k-mesh, and gave the listed sites' values on 5×5. The slab has a dipole correction. Its two ends are held, at the distance that PET-MAD's relaxation or else the clean cell gave, unless r²SCAN's stress across it was over 0.3 GPa and so reset that. HSE06, also in our DFT code, ran on the whole cell at r²SCAN's structures. Its value is its difference from r²SCAN on 2×2, added to r²SCAN's. Taking that on 2×2 with another shift instead moves the energies and shifts that are given by up to 0.01 eV. For 2 of HSE06's sites our DFT code warned that a state with a gap or unpaired electrons might lie lower, which wasn't pursued. Band edges are the bulk crystal's in the same functional, placed in the cell by the potential at its atoms. For the lower density, only each region's lowest site, and any undistorted rival of a distorted one, were relaxed again by r²SCAN in a wider cell, with spin where they had it and values on 3×3. The meshes leave a change of under about 0.03 eV between the densities unresolved. A site has spin only where a moment is given. Nothing has spin–orbit coupling.", "check_against_measurements": "Too few measurements were found to check this method on compounds: r²SCAN missed 5 measured shifts of the barrier, all but one by hydrogen at an unknown density, by 0.06 eV (root mean square), against 0.14 eV for guessing no change. At contacts on Si and Ge the same method failed its checks of both segregation energies and shifts. No measurement tested a segregation or partition energy at a contact on a compound, which site is lowest, the barriers themselves, or any value in HSE06 or at the lower density.", "numerical_checks": "In 24 cases at contacts, r²SCAN single points in VASP came within 0.08 eV of our DFT code's for one segregation energy each and any shift, and a finer k-mesh moved those by up to 0.04 eV. A longer search found no lower site for that energy but for a form of Se in Si that only a dense sheet can take. A slab thinner by a fifth moved four dopants' energies at one contact by up to 0.07 eV from the semiconductor's interior and 0.13 eV from the metal's.", "limits": "This is one ordered interface at 0 K, with one dopant atom in each cell. It has no steps, dislocations, vacancies, clusters or second phases, which can dominate a real sample, and nothing tests whether so much of the dopant would dissolve.", "interface": "Calculated figures here are r²SCAN's, unless another method is named. TiN (rock salt, space group Fm-3m, with a = 4.23 Å before straining) is laid with its (001) face on InP(001), and its [1 0 0] direction along the semiconductor's [1 1 0]. The semiconductor has r²SCAN's own lattice, and the contact is strained to fit it, by −1.3% both along that direction and across it. That leaves it under a mean compression of 6.7 GPa, which a relaxed film lacks. That stress raises a dopant's energy inside the contact by about 0.21 eV for each 5 Å³ that it adds, and does the opposite for one that shrinks the crystal. This orientation was picked because it fits a small cell, and needn't be the one in which a real film grows. The InP ends in a plane of 4 P, with 2 bonds between those atoms. The next plane has 8 Ti and 8 N, and the one over it 8 Ti and 8 N. The bonds from the semiconductor to the contact, up to 1.2 times the sum of the covalent radii, are 4 P–Ti of 2.72 Å. The slab has 30 Å of the semiconductor under 15 Å of the contact. The contact's far face is held on the strained crystal's sites, and is bare. Hydrogen closes 6 of the 8 bonds of the semiconductor's far face, and lone pairs fill the rest. The learned potential PET-MAD searched over where each crystal ends and how the two lie, and r²SCAN relaxed 3 of its lowest structures. The lowest of those was taken, with chemical potentials in the middle of their range. Short anneals with that potential then found no lower arrangement of the same atoms. The search may have missed a lower structure, and kept only abrupt ones, so any mixing or further reaction of the two crystals is left out. The structure wasn't compared with a measured one.", "definitions": "The segregation energy is that of the cell with Al on the lowest site found at the interface, less that with it on the lowest found in one side's interior, both in place of In. It is negative where the dopant prefers the interface, which reaches from about 6.0 Å under the boundary to 4.5 Å over it. The boundary is the height at which InP, below, meets TiN. The energies in sites count from that lowest site at the interface. Every cell is neutral and has one dopant, so in an interior too the dopants form a sheet. Its carriers can pass to the other side, 1 to 2 nm away, so that reference isn't a bulk crystal's at a set Fermi level. The shift is the doped cell's barrier for electrons less the clean cell's, from the electrostatic potential at the deep atoms of each side, so that it includes any band bending in the first 1 to 2 nm. The barrier for holes changes by as much the other way. A barrier lies between the Fermi level and a band edge of bulk InP, and is negative where the Fermi level is in that band. It wasn't tried in place of P, Ti or N or as an interstitial, where it may lie lower.", "warnings": ["HSE06 had a coarse k-mesh here, on which other contacts' shifts were up to about 0.1 eV off.", "Some of these results are doubtful; see the notes after them."], "dopant_density_in_1e14_per_cm2": 1.43, "segregation_energy_eV": {"from the interior of InP": {"r2SCAN": -0.2, "HSE06": -0.2}}, "electron_barrier_shift_eV": {"r2SCAN": 0.02, "HSE06": 0.02}, "lowest_site_at_the_interface": {"relaxed_in": "r2SCAN", "place": "the fourth atomic layer of InP", "sort": "in place of In", "height_over_the_boundary_A": -5.8, "neighbours": "4 P at 2.36 to 2.40 Å", "replaces_atom": 72}, "barriers_eV": {"r2SCAN": {"clean": {"for electrons": 0.03, "for holes": 1.0}, "doped": {"for electrons": 0.05, "for holes": 0.98}}, "HSE06": {"clean": {"for electrons": 0.01, "for holes": 1.34}, "doped": {"for electrons": 0.03, "for holes": 1.32}}}, "at_a_lower_density_in_r2SCAN": {"dopant_density_in_1e14_per_cm2": 0.72, "segregation_energy_eV": {"from the interior of InP": -0.21}, "electron_barrier_shift_eV": 0.01, "neighbours_at_the_interface": "4 P at 2.35 to 2.39 Å"}, "sites": [{"relaxed_in": "r2SCAN", "place": "the interior of InP", "sort": "in place of In", "height_over_the_boundary_A": -14.5, "neighbours": "4 P at 2.41 Å", "replaces_atom": 39, "counts_as_the_interface": false, "energy_eV": {"r2SCAN": 0.2, "HSE06": 0.2}}, {"relaxed_in": "r2SCAN", "place": "the sixth atomic layer of InP", "sort": "in place of In", "height_over_the_boundary_A": -8.6, "neighbours": "4 P at 2.40 to 2.43 Å", "replaces_atom": 43, "counts_as_the_interface": false, "energy_eV": {"r2SCAN": 0.2}}, {"relaxed_in": "r2SCAN", "place": "the fourth atomic layer of InP", "sort": "in place of In", "height_over_the_boundary_A": -5.8, "neighbours": "4 P at 2.36 to 2.40 Å", "replaces_atom": 72, "counts_as_the_interface": true, "energy_eV": {"r2SCAN": 0.0, "HSE06": 0.0}, "electron_barrier_shift_eV": {"r2SCAN": 0.02, "HSE06": 0.02}}, {"relaxed_in": "r2SCAN", "place": "the fourth atomic layer of InP", "sort": "in place of In", "height_over_the_boundary_A": -5.5, "neighbours": "4 P at 2.43 to 2.46 Å", "replaces_atom": 82, "counts_as_the_interface": true, "energy_eV": {"r2SCAN": 0.44}, "electron_barrier_shift_eV": {"r2SCAN": -0.02}}, {"relaxed_in": "r2SCAN", "place": "the second atomic layer of InP", "sort": "in place of In", "height_over_the_boundary_A": -2.7, "neighbours": "4 P at 2.36 to 2.50 Å", "replaces_atom": 74, "counts_as_the_interface": true, "energy_eV": {"r2SCAN": 0.35}, "electron_barrier_shift_eV": {"r2SCAN": 0.0}}], "change_in_an_electrons_potential_energy": {"about": "In r²SCAN, with the dopant on that lowest site: the median over the other atoms in slices of 4 Å, against the deep atoms of InP.", "height_over_the_boundary_A": [-30, -26, -22, -18, -14, -10, -6, -2, 2, 7, 11, 14, 16], "eV": [0.0, 0.0, 0.0, 0.0, 0.0, 0.0, 0.02, -0.03, -0.02, -0.02, -0.02, -0.02, -0.02]}, "structures": {"about": "Cartesian positions in Å, both relaxed in r²SCAN. The doped one has the lowest site at the interface, and began from PET-MAD's relaxed structure. Atoms count from 1.", "cell": [[8.3535, 0.0, 0.0], [0.0, 8.3535, 0.0], [0.0, 0.0, 65.8596]], "boundary_z": 40.65, "held_atoms": [1, 2, 8, 9, 15, 16, 22, 23, 29, 30, 31, 32, 33, 34, 145, 146, 147, 148, 155, 156, 157, 158, 165, 166, 167, 168, 175, 176, 177, 178, 185, 186, 187, 188, 195, 196, 197, 198, 205, 206, 207, 208, 215, 216, 217, 218], "clean": ["P 4.174 6.381 10.117", "In 6.075 2.079 11.393", "P 6.262 4.171 12.862", "In 8.351 0.025 14.343", "P 8.351 2.088 15.839", "In 2.075 6.264 17.294", "P 2.087 -0.002 18.771", "P 4.174 1.963 9.732", "In 6.450 6.255 11.393", "P 6.265 8.347 12.862", "In 8.351 4.152 14.342", "P 8.351 6.265 15.800", "In 2.099 2.087 17.294", "P 2.087 4.175 18.771", "P 8.352 6.139 9.732", "In 2.273 2.078 11.394", "P 2.088 4.170 12.864", "In 4.176 8.329 14.342", "P 4.177 2.088 15.800", "In 6.276 6.264 17.299", "P 6.264 -0.002 18.777", "P 8.351 2.204 10.117", "In 1.899 6.255 11.394", "P 2.085 8.347 12.864", "In 4.176 4.201 14.343", "P 4.177 6.265 15.839", "In 6.251 2.087 17.299", "P 6.264 4.175 18.777", "H 4.173 7.612 9.420", "H 4.173 5.519 9.000", "H 4.173 3.367 9.510", "H 8.352 7.543 9.510", "H 8.351 3.434 9.419", "H 8.352 1.342 9.001", "In 4.173 4.178 20.251", "P 4.170 6.263 21.732", "In 6.263 2.085 23.196", "P 6.265 4.173 24.669", "In 8.339 8.350 26.161", "P 8.329 2.084 27.639", "In 2.089 6.260 29.069", "P 2.089 8.348 30.529", "In 4.115 4.171 32.071", "In 4.173 8.348 20.251", "P 4.170 2.086 21.726", "In 6.266 6.262 23.196", "P 6.265 8.350 24.669", "In 8.339 4.172 26.162", "P 8.329 6.261 27.639", "In 2.089 2.083 29.069", "P 2.089 4.172 30.529", "In 4.114 8.348 32.071", "In 0.002 4.171 20.251", "P 0.005 6.263 21.726", "In 2.090 2.085 23.217", "P 2.088 4.173 24.699", "In 4.191 8.349 26.162", "P 4.203 2.084 27.639", "In 6.266 6.260 29.163", "P 6.266 8.348 30.659", "In 0.064 4.171 32.071", "In 0.002 0.001 20.252", "P 0.005 2.086 21.732", "In 2.086 6.262 23.217", "P 2.088 8.350 24.699", "In 4.191 4.173 26.162", "P 4.203 6.261 27.639", "In 6.266 2.083 29.163", "P 6.266 4.172 30.659", "In 0.064 8.348 32.071", "P 4.071 6.259 33.548", "In 6.266 2.082 34.821", "P 6.267 4.170 36.215", "In 8.111 8.346 37.955", "P 7.418 2.081 39.346", "P 4.071 2.082 33.548", "In 6.266 6.258 34.821", "P 6.267 8.347 36.215", "In 8.111 4.169 37.955", "P 7.418 6.257 39.346", "P 0.109 6.259 33.548", "In 2.090 2.082 35.213", "P 2.090 4.170 36.780", "In 4.423 8.346 37.955", "P 5.118 2.081 39.346", "P 0.109 2.082 33.548", "In 2.090 6.259 35.214", "P 2.090 8.347 36.780", "In 4.423 4.169 37.955", "P 5.118 6.258 39.346", "Ti 8.313 6.255 41.916", "N 4.185 4.167 41.947", "Ti 6.270 6.255 44.103", "N 2.093 4.167 44.050", "Ti 4.175 6.255 46.222", "N 0.006 4.167 46.224", "Ti 6.270 4.167 42.091", "N 2.093 2.079 41.885", "Ti 4.173 4.167 44.078", "N 0.007 2.078 44.064", "Ti 2.093 4.167 46.156", "N 6.270 2.078 46.239", "Ti 8.313 2.078 41.916", "N 4.185 8.344 41.947", "Ti 6.270 2.078 44.103", "N 2.093 8.344 44.050", "Ti 4.175 2.078 46.222", "N 0.006 8.343 46.224", "Ti 6.270 8.344 42.091", "N 2.093 6.255 41.885", "Ti 4.173 8.343 44.077", "N 0.007 6.255 44.064", "Ti 2.093 8.343 46.156", "N 6.270 6.255 46.239", "Ti 4.226 6.255 41.916", "N 0.002 4.167 41.947", "Ti 2.093 6.255 44.060", "N 6.270 4.167 44.089", "Ti 0.011 6.255 46.222", "N 4.181 4.167 46.224", "Ti 2.093 4.167 42.051", "N 6.270 2.078 42.070", "Ti 0.013 4.167 44.077", "N 4.179 2.078 44.064", "Ti 6.270 4.167 46.182", "N 2.093 2.078 46.213", "Ti 4.226 2.079 41.916", "N 0.002 8.344 41.947", "Ti 2.093 2.078 44.060", "N 6.270 8.343 44.089", "Ti 0.011 2.078 46.222", "N 4.181 8.343 46.224", "Ti 2.093 8.344 42.051", "N 6.270 6.255 42.070", "Ti 0.013 8.343 44.077", "N 4.179 6.255 44.064", "Ti 6.270 8.343 46.182", "N 2.093 6.255 46.213", "Ti 2.093 6.255 48.366", "N 6.270 4.166 48.328", "Ti 0.006 6.255 50.436", "N 4.181 4.166 50.484", "Ti 6.270 6.254 52.596", "N 2.093 4.166 52.601", "Ti 4.182 6.254 54.732", "N 0.005 4.166 54.732", "Ti 2.093 6.254 56.860", "N 6.270 4.166 56.860", "Ti 0.005 4.166 48.367", "N 4.180 2.078 48.330", "Ti 6.270 4.166 50.463", "N 2.093 2.078 50.483", "Ti 4.181 4.166 52.593", "N 0.005 2.078 52.595", "Ti 2.093 4.166 54.732", "N 6.270 2.078 54.732", "Ti 0.005 4.166 56.860", "N 4.181 2.078 56.860", "Ti 2.093 2.078 48.366", "N 6.270 8.343 48.328", "Ti 0.006 2.078 50.436", "N 4.181 8.343 50.484", "Ti 6.270 2.078 52.596", "N 2.093 8.343 52.601", "Ti 4.182 2.078 54.732", "N 0.005 8.343 54.732", "Ti 2.093 2.078 56.860", "N 6.270 8.343 56.860", "Ti 0.005 8.343 48.367", "N 4.180 6.255 48.330", "Ti 6.270 8.343 50.463", "N 2.093 6.255 50.483", "Ti 4.181 8.343 52.593", "N 0.005 6.255 52.595", "Ti 2.093 8.343 54.732", "N 6.270 6.254 54.732", "Ti 0.005 8.343 56.860", "N 4.181 6.254 56.860", "Ti 6.270 6.255 48.368", "N 2.093 4.166 48.315", "Ti 4.181 6.255 50.436", "N 0.005 4.166 50.484", "Ti 2.093 6.254 52.592", "N 6.270 4.166 52.600", "Ti 0.005 6.254 54.732", "N 4.182 4.166 54.732", "Ti 6.270 6.254 56.860", "N 2.093 4.166 56.860", "Ti 4.182 4.166 48.367", "N 0.006 2.078 48.330", "Ti 2.093 4.166 50.462", "N 6.270 2.078 50.488", "Ti 0.005 4.166 52.593", "N 4.181 2.078 52.595", "Ti 6.270 4.166 54.732", "N 2.093 2.078 54.732", "Ti 4.181 4.166 56.860", "N 0.005 2.078 56.860", "Ti 6.270 2.078 48.368", "N 2.093 8.343 48.315", "Ti 4.181 2.078 50.436", "N 0.005 8.343 50.484", "Ti 2.093 2.078 52.592", "N 6.270 8.343 52.600", "Ti 0.005 2.078 54.732", "N 4.182 8.343 54.732", "Ti 6.270 2.078 56.860", "N 2.093 8.343 56.860", "Ti 4.182 8.343 48.367", "N 0.006 6.255 48.330", "Ti 2.093 8.343 50.462", "N 6.270 6.255 50.488", "Ti 0.005 8.343 52.593", "N 4.181 6.255 52.595", "Ti 6.270 8.343 54.732", "N 2.093 6.254 54.732", "Ti 4.181 8.343 56.860", "N 0.005 6.254 56.860"], "doped": ["P 4.174 6.381 10.239", "In 6.075 2.079 11.515", "P 6.262 4.171 12.985", "In 8.351 0.024 14.464", "P 8.351 2.088 15.961", "In 2.074 6.263 17.418", "P 2.087 -0.001 18.894", "P 4.174 1.963 9.854", "In 6.450 6.255 11.515", "P 6.265 8.347 12.984", "In 8.351 4.152 14.464", "P 8.351 6.265 15.922", "In 2.099 2.086 17.416", "P 2.087 4.174 18.894", "P 8.352 6.139 9.854", "In 2.273 2.078 11.516", "P 2.088 4.170 12.985", "In 4.175 8.328 14.464", "P 4.176 2.088 15.921", "In 6.276 6.263 17.420", "P 6.264 -0.002 18.898", "P 8.351 2.204 10.239", "In 1.899 6.255 11.516", "P 2.085 8.347 12.986", "In 4.175 4.201 14.465", "P 4.176 6.265 15.962", "In 6.251 2.086 17.419", "P 6.264 4.174 18.898", "H 4.173 7.612 9.542", "H 4.173 5.519 9.122", "H 4.173 3.367 9.632", "H 8.352 7.543 9.632", "H 8.351 3.434 9.542", "H 8.352 1.342 9.123", "In 4.174 4.176 20.373", "P 4.172 6.262 21.851", "In 6.263 2.084 23.326", "P 6.265 4.176 24.797", "In 8.345 8.344 26.283", "P 8.334 2.083 27.752", "In 2.088 6.259 29.232", "P 2.089 8.369 30.676", "In 4.139 4.146 32.192", "In 4.174 8.348 20.373", "P 4.173 2.085 21.850", "In 6.266 6.261 23.318", "P 6.265 8.345 24.797", "In 8.345 4.176 26.283", "P 8.344 6.260 27.768", "In 2.089 2.082 29.186", "P 2.089 4.149 30.676", "In 4.138 8.370 32.192", "In 0.001 4.169 20.373", "P 0.003 6.262 21.846", "In 2.089 2.084 23.336", "P 2.088 4.174 24.814", "In 4.185 8.343 26.283", "P 4.197 2.083 27.751", "In 6.266 6.259 29.267", "P 6.266 8.348 30.753", "In 0.040 4.146 32.192", "In 0.001 0.001 20.373", "P 0.002 2.085 21.855", "In 2.086 6.261 23.333", "P 2.088 8.348 24.814", "In 4.185 4.177 26.283", "P 4.187 6.260 27.769", "In 6.265 2.082 29.264", "P 6.266 4.170 30.753", "In 0.040 8.369 32.192", "P 4.073 6.258 33.628", "Al 6.267 2.080 34.919", "P 6.267 4.072 36.186", "In 8.098 8.362 37.954", "P 7.415 2.079 39.368", "P 4.195 2.081 33.714", "In 6.266 6.257 34.894", "P 6.267 8.442 36.186", "In 8.098 4.150 37.954", "P 7.413 6.256 39.321", "P 0.106 6.258 33.628", "In 2.090 2.080 35.259", "P 2.090 4.163 36.823", "In 4.435 8.362 37.954", "P 5.118 2.079 39.369", "P -0.015 2.081 33.714", "In 2.090 6.257 35.277", "P 2.090 8.351 36.823", "In 4.436 4.150 37.954", "P 5.121 6.256 39.322", "Ti 8.310 6.254 41.913", "N 4.181 4.166 41.947", "Ti 6.266 6.254 44.101", "N 2.089 4.166 44.049", "Ti 4.172 6.254 46.220", "N 0.002 4.166 46.223", "Ti 6.266 4.165 42.090", "N 2.089 2.077 41.886", "Ti 4.169 4.166 44.077", "N 0.003 2.077 44.065", "Ti 2.090 4.166 46.156", "N 6.267 2.077 46.239", "Ti 8.310 2.077 41.918", "N 4.181 8.342 41.947", "Ti 6.266 2.077 44.105", "N 2.089 8.342 44.050", "Ti 4.172 2.077 46.222", "N 0.002 8.342 46.223", "Ti 6.266 8.342 42.090", "N 2.089 6.254 41.884", "Ti 4.169 8.342 44.077", "N 0.003 6.254 44.060", "Ti 2.090 8.342 46.156", "N 6.267 6.254 46.238", "Ti 4.222 6.254 41.913", "N -0.003 4.166 41.947", "Ti 2.090 6.254 44.058", "N 6.266 4.166 44.089", "Ti 0.008 6.254 46.220", "N 4.178 4.166 46.223", "Ti 2.089 4.165 42.049", "N 6.266 2.077 42.076", "Ti 0.010 4.166 44.077", "N 4.175 2.077 44.065", "Ti 6.267 4.166 46.181", "N 2.090 2.077 46.213", "Ti 4.222 2.077 41.917", "N -0.003 8.342 41.947", "Ti 2.090 2.077 44.060", "N 6.266 8.342 44.089", "Ti 0.008 2.077 46.222", "N 4.178 8.342 46.223", "Ti 2.089 8.342 42.050", "N 6.266 6.254 42.063", "Ti 0.010 8.342 44.077", "N 4.176 6.254 44.061", "Ti 6.267 8.342 46.181", "N 2.090 6.254 46.212", "Ti 2.091 6.254 48.365", "N 6.268 4.166 48.327", "Ti 0.004 6.254 50.437", "N 4.180 4.166 50.484", "Ti 6.269 6.254 52.596", "N 2.092 4.166 52.600", "Ti 4.182 6.254 54.732", "N 0.005 4.166 54.732", "Ti 2.093 6.254 56.860", "N 6.270 4.166 56.860", "Ti 0.002 4.166 48.366", "N 4.178 2.077 48.330", "Ti 6.268 4.166 50.463", "N 2.092 2.077 50.483", "Ti 4.180 4.166 52.593", "N 0.004 2.078 52.595", "Ti 2.093 4.166 54.732", "N 6.270 2.078 54.732", "Ti 0.005 4.166 56.860", "N 4.181 2.078 56.860", "Ti 2.091 2.077 48.366", "N 6.268 8.342 48.327", "Ti 0.004 2.077 50.436", "N 4.179 8.342 50.484", "Ti 6.269 2.078 52.596", "N 2.092 8.343 52.600", "Ti 4.182 2.078 54.732", "N 0.005 8.343 54.732", "Ti 2.093 2.078 56.860", "N 6.270 8.343 56.860", "Ti 0.002 8.342 48.366", "N 4.178 6.254 48.329", "Ti 6.268 8.342 50.463", "N 2.092 6.254 50.482", "Ti 4.180 8.343 52.593", "N 0.004 6.254 52.595", "Ti 2.093 8.343 54.732", "N 6.270 6.254 54.732", "Ti 0.005 8.343 56.860", "N 4.181 6.254 56.860", "Ti 6.267 6.254 48.368", "N 2.091 4.166 48.315", "Ti 4.179 6.254 50.436", "N 0.004 4.166 50.484", "Ti 2.092 6.254 52.592", "N 6.269 4.166 52.600", "Ti 0.005 6.254 54.732", "N 4.182 4.166 54.732", "Ti 6.270 6.254 56.860", "N 2.093 4.166 56.860", "Ti 4.179 4.166 48.366", "N 0.004 2.077 48.330", "Ti 2.092 4.166 50.461", "N 6.268 2.077 50.488", "Ti 0.004 4.166 52.593", "N 4.180 2.078 52.595", "Ti 6.270 4.166 54.732", "N 2.093 2.078 54.732", "Ti 4.181 4.166 56.860", "N 0.005 2.078 56.860", "Ti 6.267 2.077 48.368", "N 2.091 8.342 48.315", "Ti 4.179 2.077 50.436", "N 0.004 8.342 50.484", "Ti 2.092 2.078 52.592", "N 6.269 8.343 52.600", "Ti 0.005 2.078 54.732", "N 4.182 8.343 54.732", "Ti 6.270 2.078 56.860", "N 2.093 8.343 56.860", "Ti 4.179 8.342 48.366", "N 0.003 6.254 48.329", "Ti 2.091 8.342 50.461", "N 6.268 6.254 50.488", "Ti 0.004 8.343 52.593", "N 4.180 6.254 52.595", "Ti 6.270 8.343 54.732", "N 2.093 6.254 54.732", "Ti 4.181 8.343 56.860", "N 0.005 6.254 56.860"]}, "notes_on_the_results": {"warnings": ["In r²SCAN the Fermi level of the clean cell lies at or past a band edge of InP. Carriers then limit the shift, which depends on the method's gap and the slab's thickness.", "In HSE06 the Fermi level of the clean and doped cells lies at or past a band edge of InP. Carriers then limit the shift, which depends on the method's gap and the slab's thickness."]}, "run_times": ["r²SCAN relaxation in our DFT code, 6 runs (218 atoms): 639 to 835 s each on 16 vCPUs (AMD EPYC).", "search of the dopant's sites with the learned potential PET-MAD (218 atoms): 243 s on 16 vCPUs (AMD EPYC).", "r²SCAN single point in our DFT code, 11 runs (218 atoms): 500 to 661 s each on 32 vCPUs (AMD EPYC).", "HSE06 single point in our DFT code, 5 runs (218 atoms): 368 to 701 s each on 32 vCPUs (AMD EPYC).", "run in our DFT code that needed a larger machine (218 atoms): 670 s on 32 vCPUs (AMD EPYC).", "HSE06 single point in our DFT code (218 atoms): 696 s on 60 vCPUs (Intel Xeon).", "r²SCAN single point in our DFT code, 6 runs (218 atoms): 210 to 226 s each on 16 vCPUs (AMD EPYC).", "r²SCAN relaxation in our DFT code, 3 runs (436 atoms): 880 to 1,109 s each on 32 vCPUs (AMD EPYC).", "r²SCAN single point in our DFT code, 3 runs (436 atoms): 557 to 1,307 s each on 60 vCPUs (AMD EPYC, Intel Xeon).", "run in our DFT code that needed a larger machine (436 atoms): 707 s on 60 vCPUs (AMD EPYC).", "r²SCAN band edges of a bulk crystal in our DFT code, 2 runs (2 atoms): 6 to 7 s each on 16 vCPUs (AMD EPYC).", "HSE06 band edges of a bulk crystal in our DFT code (2 atoms): 11 s on 16 vCPUs (AMD EPYC)."]}